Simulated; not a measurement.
{"material": "amorphous Si₀.₈Hf₀.₂O₂ on monolayer MoS₂", "family": "amorphous insulators on monolayer channels", "design": {"channel": "MoS2", "host": "Si", "guest": "Hf", "share": 0.2, "nitrogen": 0}, "what": "one periodic stack of amorphous Si₀.₈Hf₀.₂O₂ and monolayer MoS₂, with two interfaces", "formula": "Hf8Mo12H8O84S24Si32", "method": "A stack is periodic, with one perfect trigonal prismatic sheet of 12 formula units between the two faces of a film of the insulator. The film was melted and quenched alone by the learned potential PET-MAD, with every mass set to 25 u, and four hydrogens on each face, which extra anions balance (two H₂O in an oxide). Restraints kept it within 21 Å, the anions apart, and each hydrogen on an anion near its face. That potential, with D3's dispersion, laid the sheet on the film and set the stack's height. Then r²SCAN+rVV10 relaxed its atoms for up to about eight steps at Γ, and r²SCAN at one other k-point lined up the sheet and the film's middle by the potentials at their atoms. The insulator's edges are medians over 6 cells of the glass alone, which PET-MAD quenched and r²SCAN relaxed. They are from PBE0 with 1/ε∞ of exact exchange, in one snapshot of PET-MAD's zero-point and 300 K vibrations. The sheet is cut from the 2H crystal, as r²SCAN+rVV10 relaxes that. Its edges are the free sheet's in HSE06, each moved as spin–orbit coupling moves r²SCAN's. The code is our DFT code, but for the crystal, the spin–orbit shifts and the glass's ε∞, which are VASP's.", "check_against_measurements": {"summary": "This method failed its check, against 20 barriers for holes by photoemission on MoS₂ and WS₂ of one or more layers. A change of insulator was 1.31 eV off (root mean square), where 0.5 was allowed and predicting no change gives 1.28. The values were 1.0 eV off, and the worst, one each of TiO₂ and ZnO, 2.5 eV. Three changes of channel on silica were 0.95 eV off, against 0.57. Six conduction edges by internal photoemission were from 0.4 eV too low to 1.4 eV too high. These figures are from before hydrogen was tethered to the anions in the melt. The channel's gap, which the barrier for electrons subtracts, is unchecked, as are the density, the permittivity and the bonds.", "properties": {}}, "caveats": ["The barriers rest on the dipoles of the film's faces, which the potential and the assumed amount of hydrogen set, and the standard errors leave that out. The potential feels no long-range field, and nothing keeps a film unpolarised. So a stack's barriers are for the film's middle, between faces whose own can differ by 2 eV. An insulator that is grown on a sheet may meet it quite differently, and its screening of the sheet's gap isn't included.", "A stack has a gap if r²SCAN gives it over 0.3 eV at its one k-point. The others are averaged in, and the mean is unsound if they are the majority.", "By our own rule, a cell is partly crystallised if its cations' strongest Bragg peak is over half a perfect crystal's. Glassy ones have 0.15 to 0.4 of it, and some lie between.", "The hybrid's gaps of these glasses can miss those of real films by about 2 eV either way. Silica's is 9.9 eV against a measured 8.9 (Afanas'ev and Stesmans, 2000).", "The quick quench leaves defects in some films, such as molecules of water, or silicon with under four anions."], "against_photoemission": "This very pair wasn't compared. In the check's SiO₂ on monolayer MoS₂, the insulator's conduction edge over the channel's valence edge is 1.41 eV above one group's measured value. In the check's SiO₂ on multilayer MoS₂, the insulator's conduction edge over the channel's valence edge is 0.97 eV above one group's measured value. This design may miss by another amount.", "this_stack": {"electron_barrier_ev": 2.971, "hole_barrier_ev": 3.896, "r2scan_gap_at_one_k_point_ev": 2.115}, "mean_of_all_stacks": {"electron_barrier_ev": 3.013, "hole_barrier_ev": 3.854, "percent_with_a_gap": 100.0}, "partly_crystallised": false, "strongest_bragg_peak_of_the_cations": 0.229, "closest_pair_across_without_hydrogen": {"atoms": "S–O", "angstrom": 2.97}, "hydrogens_on_no_anion": 0, "oxygens_with_two_or_more_hydrogens": 0, "silicons_with_under_four_anions": 0, "quench_ps": 13.8, "structure_from_learned_potential": {"lattice_angstrom": [[11.0, 0.0, 0.0], [-5.5, 9.526, 0.0], [0.0, 0.0, 26.813]], "sites_fractional": [["Mo", 0.1996, 0.6714, 0.0498], ["S", 0.8669, 0.3375, 0.9924], ["S", 0.8657, 0.3383, 0.1086], ["Mo", 0.3664, 0.0044, 0.05], ["S", 0.0326, 0.6706, 0.9918], ["S", 0.0332, 0.6717, 0.1079], ["Mo", 0.2005, 0.1705, 0.0511], ["S", 0.8678, 0.8391, 0.9914], ["S", 0.8672, 0.837, 0.1074], ["Mo", 0.3656, 0.5039, 0.0499], ["S", 0.0342, 0.1723, 0.9943], ["S", 0.0322, 0.171, 0.1087], ["Mo", 0.5334, 0.8389, 0.0496], ["S", 0.1977, 0.503, 0.9923], ["S", 0.2003, 0.5062, 0.1082], ["Mo", 0.5337, 0.3375, 0.0501], ["S", 0.2004, 0.0055, 0.9922], ["S", 0.1995, 0.0026, 0.1081], ["Mo", 0.7016, 0.6709, 0.0489], ["S", 0.3653, 0.3363, 0.9925], ["S", 0.3677, 0.339, 0.1084], ["Mo", 0.8658, 0.0036, 0.0503], ["S", 0.5324, 0.6714, 0.9919], ["S", 0.536, 0.6718, 0.1062], ["Mo", 0.7006, 0.1718, 0.0503], ["S", 0.3662, 0.8384, 0.9917], ["S", 0.3667, 0.8381, 0.1079], ["Mo", 0.8667, 0.5036, 0.0502], ["S", 0.5337, 0.1712, 0.9922], ["S", 0.5332, 0.171, 0.1081], ["Mo", 0.0337, 0.8378, 0.0495], ["S", 0.7012, 0.5027, 0.992], ["S", 0.7004, 0.5053, 0.1079], ["Mo", 0.0321, 0.3387, 0.051], ["S", 0.7007, 0.0058, 0.992], ["S", 0.6997, 0.0046, 0.108], ["Hf", 0.3716, 0.5132, 0.2517], ["O", 0.5551, 0.5624, 0.6007], ["O", 0.5638, 0.7326, 0.6739], ["O", 0.3114, 0.0227, 0.8048], ["Hf", 0.855, 0.64, 0.7717], ["O", 0.0051, 0.138, 0.8803], ["Si", 0.073, 0.0879, 0.8374], ["O", 0.5919, 0.1368, 0.2816], ["O", 0.429, 0.2094, 0.3246], ["Si", 0.5785, 0.4531, 0.8457], ["O", 0.016, 0.1432, 0.274], ["Si", 0.4158, 0.3148, 0.6986], ["O", 0.8705, 0.4769, 0.4137], ["O", 0.2564, 0.9586, 0.393], ["O", 0.3924, 0.6692, 0.5984], ["Si", 0.8006, 0.2232, 0.5131], ["O", 0.2809, 0.1881, 0.6718], ["O", 0.3717, 0.6738, 0.7719], ["O", 0.847, 0.2417, 0.3708], ["O", 0.1306, 0.4791, 0.5937], ["Hf", 0.3392, 0.8711, 0.5072], ["Si", 0.924, 0.0591, 0.4685], ["O", 0.2018, 0.7778, 0.8473], ["O", 0.8393, 0.045, 0.7034], ["O", 0.6918, 0.0742, 0.5393], ["O", 0.7593, 0.0301, 0.3059], ["O", 0.2216, 0.5706, 0.4086], ["O", 0.2917, 0.5786, 0.3165], ["O", 0.1096, 0.42, 0.8367], ["Si", 0.3932, 0.945, 0.3859], ["Hf", 0.3961, 0.659, 0.4498], ["Si", 0.9519, 0.3744, 0.8165], ["O", 0.544, 0.3581, 0.6599], ["O", 0.4395, 0.515, 0.4699], ["O", 0.1559, 0.1148, 0.362], ["O", 0.4954, 0.5287, 0.8149], ["O", 0.5257, 0.481, 0.241], ["O", 0.3888, 0.3509, 0.3924], ["O", 0.1138, 0.3314, 0.3569], ["O", 0.535, 0.0968, 0.3795], ["O", 0.018, 0.6877, 0.6431], ["O", 0.3911, 0.8476, 0.3391], ["O", 0.2296, 0.206, 0.8182], ["Si", 0.8754, 0.5402, 0.6541], ["O", 0.4864, 0.2843, 0.8444], ["Si", 0.1615, 0.8861, 0.8217], ["O", 0.1991, 0.9487, 0.6222], ["O", 0.9095, 0.1967, 0.4798], ["Si", 0.3643, 0.1887, 0.8036], ["O", 0.8718, 0.5719, 0.4993], ["Si", 0.1969, 0.0937, 0.6248], ["O", 0.9486, 0.2139, 0.6198], ["O", 0.3995, 0.0597, 0.5315], ["O", 0.7173, 0.7993, 0.2124], ["Hf", 0.9421, 0.1408, 0.3454], ["O", 0.7103, 0.3581, 0.3381], ["O", 0.7229, 0.2894, 0.4815], ["O", 0.7669, 0.5194, 0.61], ["O", 0.2068, 0.3613, 0.2171], ["Si", 0.2486, 0.6229, 0.5705], ["Si", 0.9723, 0.1314, 0.6643], ["O", 0.3821, 0.2519, 0.4817], ["O", 0.2617, 0.6365, 0.5106], ["O", 0.1505, 0.8173, 0.482], ["O", 0.4015, 0.8676, 0.4367], ["O", 0.9662, 0.0509, 0.7907], ["Si", 0.5758, 0.798, 0.23], ["Si", 0.9399, 0.1439, 0.75], ["O", 0.0491, 0.8041, 0.7778], ["Si", 0.4955, 0.6123, 0.8671], ["O", 0.5917, 0.9501, 0.2264], ["Si", 0.9689, 0.3634, 0.605], ["O", 0.9354, 0.7998, 0.4485], ["Si", 0.0994, 0.796, 0.5992], ["O", 0.9954, 0.5274, 0.7908], ["O", 0.6633, 0.8395, 0.5851], ["O", 0.539, 0.3321, 0.5621], ["O", 0.8839, 0.342, 0.5545], ["O", 0.0788, 0.0793, 0.4796], ["O", 0.2656, 0.1788, 0.5735], ["O", 0.0714, 0.2326, 0.7108], ["O", 0.8183, 0.2063, 0.2283], ["O", 0.4363, 0.2514, 0.7505], ["O", 0.5038, 0.7126, 0.3857], ["Hf", 0.2098, 0.6215, 0.8142], ["O", 0.8386, 0.3349, 0.8609], ["Si", 0.1528, 0.4908, 0.3572], ["O", 0.3368, 0.5869, 0.8777], ["Si", 0.5984, 0.4434, 0.6078], ["Si", 0.6962, 0.083, 0.2623], ["Si", 0.8607, 0.3922, 0.3635], ["O", 0.8214, 0.5423, 0.7088], ["O", 0.9128, 0.416, 0.6506], ["O", 0.5154, 0.8247, 0.5068], ["Si", 0.5714, 0.2027, 0.332], ["O", 0.2193, 0.7586, 0.5771], ["Si", 0.4376, 0.7301, 0.3355], ["O", 0.5901, 0.7807, 0.8666], ["Si", 0.7705, 0.4466, 0.4611], ["Hf", 0.5211, 0.6424, 0.7396], ["O", 0.9961, 0.7894, 0.5548], ["Si", 0.547, 0.7015, 0.6155], ["Si", 0.9813, 0.7397, 0.4957], ["O", 0.2018, 0.1113, 0.2232], ["O", 0.8919, 0.2429, 0.7778], ["O", 0.4372, 0.6724, 0.2038], ["O", 0.9164, 0.0219, 0.4082], ["Si", 0.668, 0.9156, 0.5329], ["O", 0.554, 0.5226, 0.8979], ["Si", 0.1681, 0.2226, 0.2505], ["O", 0.2874, 0.3129, 0.296], ["O", 0.085, 0.9529, 0.8563], ["O", 0.0337, 0.0456, 0.6353], ["O", 0.7968, 0.9303, 0.4992], ["Hf", 0.0987, 0.9766, 0.4221], ["O", 0.6282, 0.4461, 0.4459], ["O", 0.7188, 0.7023, 0.7592], ["O", 0.7363, 0.5187, 0.8284], ["Si", 0.3965, 0.2052, 0.5377], ["O", 0.5345, 0.7364, 0.2886], ["O", 0.4099, 0.4535, 0.7121], ["O", 0.0148, 0.4976, 0.3374], ["Si", 0.3114, 0.2422, 0.3469], ["Si", 0.4619, 0.3925, 0.4474], ["H", 0.8041, 0.8757, 0.2249], ["H", 0.9075, 0.2097, 0.2323], ["H", 0.2904, 0.148, 0.2063], ["H", 0.5555, 0.4255, 0.2592], ["H", 0.6905, 0.8228, 0.8667], ["H", 0.2618, 0.4889, 0.881], ["H", 0.0386, 0.1519, 0.9143], ["H", 0.8032, 0.2432, 0.8752]]}, "structure_after_r2scan": {"lattice_angstrom": [[11.0, 0.0, 0.0], [-5.5, 9.526, 0.0], [0.0, 0.0, 26.813]], "sites_fractional": [["Mo", 0.2677, 0.6821, 0.0505], ["S", 0.9339, 0.3476, 0.993], ["S", 0.9345, 0.349, 0.1098], ["Mo", 0.4345, 0.0152, 0.0511], ["S", 0.1005, 0.6816, 0.9924], ["S", 0.1013, 0.6816, 0.109], ["Mo", 0.2681, 0.1813, 0.052], ["S", 0.9346, 0.8488, 0.9926], ["S", 0.9342, 0.8473, 0.1094], ["Mo", 0.4344, 0.5147, 0.0511], ["S", 0.1016, 0.1811, 0.9942], ["S", 0.0998, 0.1814, 0.1097], ["Mo", 0.6009, 0.8487, 0.0516], ["S", 0.2664, 0.5132, 0.9929], ["S", 0.2673, 0.5159, 0.1087], ["Mo", 0.6012, 0.3483, 0.0514], ["S", 0.268, 0.0158, 0.9929], ["S", 0.2678, 0.014, 0.1097], ["Mo", 0.7682, 0.6816, 0.0506], ["S", 0.4336, 0.3467, 0.9936], ["S", 0.4348, 0.3489, 0.1101], ["Mo", 0.9335, 0.0139, 0.0515], ["S", 0.6008, 0.6832, 0.9933], ["S", 0.6024, 0.6809, 0.1088], ["Mo", 0.7679, 0.1817, 0.0516], ["S", 0.4353, 0.8493, 0.9927], ["S", 0.4329, 0.8481, 0.1091], ["Mo", 0.9342, 0.5147, 0.0509], ["S", 0.6017, 0.1821, 0.9931], ["S", 0.6009, 0.1814, 0.1097], ["Mo", 0.101, 0.8484, 0.0509], ["S", 0.7671, 0.514, 0.9926], ["S", 0.7683, 0.5155, 0.1093], ["Mo", 0.1002, 0.3481, 0.0513], ["S", 0.7673, 0.0148, 0.9933], ["S", 0.7679, 0.015, 0.1099], ["Hf", 0.3701, 0.5265, 0.2529], ["O", 0.5409, 0.5564, 0.5998], ["O", 0.5554, 0.7285, 0.6735], ["O", 0.285, 0.0154, 0.8021], ["Hf", 0.8328, 0.6258, 0.7715], ["O", 0.9915, 0.1381, 0.8831], ["Si", 0.0501, 0.0841, 0.8381], ["O", 0.5669, 0.1224, 0.2822], ["O", 0.4036, 0.1985, 0.3217], ["Si", 0.5525, 0.4415, 0.8448], ["O", 0.0035, 0.1665, 0.268], ["Si", 0.3935, 0.3075, 0.6982], ["O", 0.8403, 0.4567, 0.4143], ["O", 0.2435, 0.9759, 0.4018], ["O", 0.3773, 0.6625, 0.6006], ["Si", 0.775, 0.2187, 0.5143], ["O", 0.2586, 0.1779, 0.6725], ["O", 0.3553, 0.6701, 0.7711], ["O", 0.823, 0.2339, 0.3645], ["O", 0.1154, 0.4695, 0.5957], ["Hf", 0.3168, 0.8592, 0.5084], ["Si", 0.896, 0.0608, 0.4651], ["O", 0.1789, 0.7724, 0.8456], ["O", 0.8156, 0.0397, 0.7044], ["O", 0.6711, 0.0689, 0.5412], ["O", 0.7465, 0.0264, 0.2997], ["O", 0.1987, 0.5685, 0.4082], ["O", 0.2682, 0.5815, 0.3156], ["O", 0.0961, 0.4151, 0.8314], ["Si", 0.3714, 0.9494, 0.3894], ["Hf", 0.3737, 0.6539, 0.4484], ["Si", 0.9359, 0.3728, 0.8159], ["O", 0.5217, 0.3488, 0.6597], ["O", 0.4171, 0.509, 0.4654], ["O", 0.1274, 0.1062, 0.3536], ["O", 0.4713, 0.5173, 0.8122], ["O", 0.5301, 0.5032, 0.2555], ["O", 0.3559, 0.3307, 0.3918], ["O", 0.0934, 0.331, 0.3564], ["O", 0.5152, 0.0986, 0.3806], ["O", 0.9948, 0.675, 0.6417], ["O", 0.3551, 0.8489, 0.3413], ["O", 0.203, 0.1983, 0.8153], ["Si", 0.8535, 0.5269, 0.6533], ["O", 0.4563, 0.2732, 0.8453], ["Si", 0.1365, 0.8799, 0.8205], ["O", 0.1785, 0.9377, 0.6236], ["O", 0.8753, 0.194, 0.4757], ["Si", 0.3386, 0.1814, 0.8027], ["O", 0.8382, 0.5673, 0.4972], ["Si", 0.1721, 0.0808, 0.6264], ["O", 0.9327, 0.204, 0.62], ["O", 0.3645, 0.0466, 0.5304], ["O", 0.7217, 0.8116, 0.2225], ["Hf", 0.9263, 0.1411, 0.3399], ["O", 0.6863, 0.3536, 0.3355], ["O", 0.6912, 0.2837, 0.4861], ["O", 0.7445, 0.5007, 0.6086], ["O", 0.2125, 0.3777, 0.2142], ["Si", 0.2337, 0.6127, 0.572], ["Si", 0.9504, 0.1208, 0.6659], ["O", 0.3513, 0.2448, 0.4827], ["O", 0.2482, 0.6223, 0.5124], ["O", 0.1266, 0.7686, 0.4827], ["O", 0.3822, 0.8664, 0.4377], ["O", 0.9364, 0.0475, 0.7935], ["Si", 0.5741, 0.8083, 0.2295], ["Si", 0.9156, 0.1399, 0.751], ["O", 0.0206, 0.7974, 0.7775], ["Si", 0.4879, 0.6163, 0.8619], ["O", 0.5882, 0.9587, 0.2196], ["Si", 0.9528, 0.3539, 0.6056], ["O", 0.9356, 0.8086, 0.4498], ["Si", 0.0821, 0.7858, 0.5993], ["O", 0.9742, 0.5256, 0.7914], ["O", 0.6476, 0.8325, 0.5834], ["O", 0.5091, 0.3188, 0.5623], ["O", 0.87, 0.336, 0.5547], ["O", 0.0539, 0.0898, 0.4769], ["O", 0.2347, 0.1654, 0.5744], ["O", 0.0496, 0.2229, 0.712], ["O", 0.7996, 0.2266, 0.231], ["O", 0.4171, 0.2501, 0.7508], ["O", 0.4787, 0.7164, 0.3837], ["Hf", 0.1957, 0.6179, 0.8144], ["O", 0.8326, 0.3323, 0.8638], ["Si", 0.1305, 0.49, 0.3564], ["O", 0.338, 0.611, 0.875], ["Si", 0.5764, 0.4318, 0.6074], ["Si", 0.6812, 0.0864, 0.2592], ["Si", 0.8356, 0.3849, 0.3615], ["O", 0.7987, 0.5322, 0.7075], ["O", 0.8943, 0.4048, 0.651], ["O", 0.4943, 0.8197, 0.5071], ["Si", 0.5482, 0.1963, 0.3307], ["O", 0.2034, 0.748, 0.5792], ["Si", 0.4084, 0.7366, 0.3349], ["O", 0.5971, 0.7808, 0.8557], ["Si", 0.7402, 0.436, 0.4608], ["Hf", 0.5016, 0.6341, 0.7385], ["O", 0.9858, 0.7851, 0.5533], ["Si", 0.534, 0.6958, 0.6152], ["Si", 0.9665, 0.729, 0.4946], ["O", 0.1836, 0.1147, 0.2234], ["O", 0.8693, 0.2436, 0.7758], ["O", 0.4493, 0.6752, 0.2007], ["O", 0.8934, 0.0224, 0.405], ["Si", 0.6477, 0.9109, 0.5324], ["O", 0.5354, 0.5218, 0.8953], ["Si", 0.1587, 0.2359, 0.247], ["O", 0.2722, 0.3182, 0.2947], ["O", 0.063, 0.9487, 0.8558], ["O", 0.0091, 0.0299, 0.6385], ["O", 0.7732, 0.9288, 0.4958], ["Hf", 0.0756, 0.9895, 0.4198], ["O", 0.5978, 0.4305, 0.4427], ["O", 0.697, 0.6907, 0.76], ["O", 0.7089, 0.5005, 0.8266], ["Si", 0.3654, 0.1937, 0.538], ["O", 0.5058, 0.7529, 0.2871], ["O", 0.3875, 0.4476, 0.7094], ["O", 0.9911, 0.496, 0.3376], ["Si", 0.2876, 0.2346, 0.3429], ["Si", 0.4326, 0.3796, 0.4459], ["H", 0.8031, 0.893, 0.2358], ["H", 0.8904, 0.2323, 0.2302], ["H", 0.2736, 0.1388, 0.2097], ["H", 0.5731, 0.4559, 0.2712], ["H", 0.6877, 0.8093, 0.8412], ["H", 0.2918, 0.5579, 0.9053], ["H", 0.0361, 0.1552, 0.9154], ["H", 0.8331, 0.2614, 0.8848]]}, "definitions": "The barrier for holes is the channel's valence edge less the insulator's, and that for electrons is the insulator's conduction edge less the channel's. By our own rule, the glass's valence edge passes over one filled level for every 20 anions, which in oxides usually puts it 0.2 to 0.7 eV under the highest, and with nitrogen can put it further. Its conduction edge passes over up to as many empty levels that are spread over fewer than ten atoms.", "run_times": ["r²SCAN and HSE06 on the channel in our DFT code, 2 runs (3 to 12 atoms): 8 to 30 s each on 16 vCPUs (AMD EPYC, Intel Xeon).", "melt, quench and vibrations of the glass with PET-MAD, 6 runs (105 atoms): 878 to 936 s each on 4 vCPUs (Intel Xeon).", "r²SCAN relaxation of the glass in our DFT code, 6 runs (105 atoms): 92 to 231 s each on 16 vCPUs (AMD EPYC, Intel Xeon).", "levels of the glass in our DFT code, once with HSE06 and twice with dielectric-dependent PBE0, 6 runs (105 atoms): 227 to 608 s each on 16 vCPUs (AMD EPYC, Intel Xeon).", "melt and quench of the film with PET-MAD, 16 runs (132 atoms): 794 to 2,226 s each on 4 vCPUs (AMD EPYC, Intel Xeon).", "relaxation of the sheet on the film with PET-MAD and D3, 16 runs (168 atoms): 414 to 734 s each on 4 vCPUs (AMD EPYC).", "r²SCAN+rVV10 relaxation of the stack in our DFT code, 16 runs (168 atoms): 65 to 199 s each on 16 vCPUs (AMD EPYC, Intel Xeon)."]}